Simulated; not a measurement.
{"formula": "Rb4In2S5", "space_group": "P-1", "property": "Bader charges", "method": {"name": "r²SCAN+rVV10, with Bader's analysis of the density", "program": "our DFT code", "known_error": "In our tests on over 100 crystals, our DFT code's and VASP's mean charges of an element differed by 0.01 e in the median, and by about 0.3 e at most, in perchlorates, where our DFT code's match a calculation with all the electrons."}, "notes": ["Sites are numbered by element in the order of the structure's list, and are given only where an element's atoms differ by 0.05 e or more.", "A Bader charge is not an oxidation state: in a salt it's usually smaller, and in an alloy it also counts how the atoms share the space.", "Our own script averages the atoms' charges, and gives any maximum of the density on a bond between two like atoms of a non-metal or metalloid to those atoms.", "The remaining notes are on the crystal's structure and ground state.", "The gap in r²SCAN+rVV10 is typically 20 to 30% too narrow, by our tests."], "structure": {"cell": {"a": 7.529, "b": 9.31, "c": 10.845, "alpha": 73, "beta": 70.46, "gamma": 85.87}, "sites": [["Rb", "2i", 0.0059, 0.2891, 0.4136], ["Rb", "2i", 0.0399, 0.6845, 0.0479], ["Rb", "2i", 0.27, 0.9716, 0.1616], ["Rb", "2i", 0.3813, 0.3204, 0.5887], ["In", "2i", 0.3761, 0.9078, 0.6714], ["In", "2i", 0.4698, 0.5041, 0.159], ["S", "2i", 0.2279, 0.0221, 0.8498], ["S", "2i", 0.2397, 0.6102, 0.3197], ["S", "2i", 0.2847, 0.0196, 0.4588], ["S", "2i", 0.3002, 0.6319, 0.7325], ["S", "2i", 0.3251, 0.3407, 0.0694]], "relaxed_in": "r²SCAN+rVV10", "starting_structure": "a calculated one from the Materials Project"}, "values": {"mean_charges_e": {"Rb": 0.82, "In": 1.28, "S": -1.16}, "charges_of_unlike_sites_e": {"S1": -1.2, "S2": -1.23, "S3": -1.13, "S4": -1.14, "S5": -1.12}, "mean_basin_volumes_Å3": {"Rb": 29.1, "In": 19.0, "S": 37.5}}, "ground_state": {"method": "r²SCAN+rVV10", "program": "our DFT code", "energy_above_hull_meV_per_atom": 1, "magnetic_order": "none"}, "run_times": {"this_property": ["Our DFT code, r²SCAN+rVV10 single point with Bader charges (22 atoms, 60 k-points): 25 s on 16 vCPUs (AMD EPYC)."]}}